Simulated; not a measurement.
{"formula": "Ba2YF8", "space_group": "C2/m", "property": "electric field gradients and quadrupole couplings", "method": {"name": "r²SCAN", "program": "dft", "known_error": "In our tests on 74 crystals, none a known magnet or with a U, 83 quadrupole couplings lay typically 10% from the measured ones, but small ones can be far off, and in four salts with nearly degenerate d orbitals Fe's Mössbauer splittings were mostly 1.6 to 3 times too large."}, "notes": ["The gradients are for atoms at rest. Vzz is the tensor's principal value of largest size. A coupling is the size of eQVzz/h, for the isotope's tabulated quadrupole moment Q (Stone, IAEA, INDC(NDS)-0833, 2021). A site's number counts its element's sites in the structure's order.", "The gradients are those of the magnetic state, whose order, uneven filling of the orbitals or slight distortion can give a site a gradient or an asymmetry that the structure's symmetry forbids. Where it makes a site's atoms differ, the largest is given. An NQR line leaves out the hyperfine field of that order, which would split it.", "The remaining notes are on the crystal's structure and ground state.", "r²SCAN can give a metal moments that are too large, or that the real one lacks, and can choose the wrong order."], "caution": "Some of these results are doubtful; see the notes after them.", "values": {"sites": {"Ba": {"Vzz_1e21_V_per_m2": -8.09, "asymmetry": 0.78, "Vzz_axis": "along b", "isotope": "137Ba", "quadrupole_coupling_size_MHz": 46.1, "highest_NQR_line_MHz": 25.3}, "Y": {"Vzz_1e21_V_per_m2": 9.92, "asymmetry": 0.34}, "F1": {"Vzz_1e21_V_per_m2": 5.88, "asymmetry": 0.27}, "F2": {"Vzz_1e21_V_per_m2": 1.6, "asymmetry": 0.16}, "F3": {"Vzz_1e21_V_per_m2": 15.7, "asymmetry": 0.07}, "F4": {"Vzz_1e21_V_per_m2": 2.38, "asymmetry": 0.41}}}, "structure": {"cell": {"a": 14.59, "b": 4.278, "c": 5.847, "beta": 113.98}, "sites": [["Ba", "4i", 0.3325, 0, 0.3206], ["Y", "2a", 0, 0, 0], ["F", "4i", 0.1089, 0, 0.3928], ["F", "4i", 0.1387, 0, 0.9333], ["F", "4i", 0.287, 0, 0.7319], ["F", "4i", 0.4942, 0, 0.2053]], "relaxed_in": "r²SCAN", "starting_structure": "a calculated one from the Alexandria database"}, "ground_state": {"method": "r²SCAN", "program": "dft", "energy_above_hull_meV_per_atom": 94, "magnetic_order": "ferromagnetic", "kind_of_order_is_decided_in_this_method": false}, "notes_on_the_results": {"notes": ["At Y, F1, F2, F3 and F4, a coarser mesh of k-points may change the gradient by up to a quarter, or by 0.04 × 10²¹ V/m² where it is small.", "The remaining notes are on the crystal's structure and ground state.", "The magnetic order is undecided, since the lowest states are too close to rank with confidence.", "The ground state's Fermi level lies about 0.2 eV below a gap of about 8.0 eV, with 1 hole between them for every 11 atoms. The crystal's carriers and moments are those of holes in its anions' p bands. A functional without exact exchange spreads such holes too far, and so can a hybrid on the same symmetric structure. A real crystal would probably trap them, on single anions or in bonds between two, and not be a magnetic metal."]}, "run_times": {"this_property": ["r²SCAN single point with electric field gradients, 2 runs (11 atoms, spin-polarised): 41 s (540 k-points) and 66 s (1,125 k-points) on 16 vCPUs (AMD EPYC)."]}}